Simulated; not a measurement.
{"formula": "Bi2Cu2ScO4S2", "space_group": "I4/mmm", "property": "optical response and colour of a metal", "method": {"name": "r²SCAN+rVV10", "program": "dft", "known_error": "In our tests on 21 metals, its reflectance near 633 nm missed the measured one by 4 percentage points in the median, but by 19 to 28 in copper, TiN and AuAl₂, and in an earlier test by 38 in VN."}, "notes": ["The spectrum is that of independent particles, without local fields or spin–orbit coupling. The free electrons' damping isn't calculated, but taken as 0.1 eV. The transitions between bands are smeared by 0.1 eV, and their lifetimes, which would smooth peaks and dips, are left out.", "A reflectance is a flat surface's at normal incidence, and the colour is that of its mirror reflection in daylight. They and ε are means over polarisations. The film is free-standing and has that mean ε, and the sunlight is AM1.5G. The sphere is far smaller than the wavelength, and a value for a range is a mean over photon energy. The dip is the lowest clear local minimum from 390 to 750 nm, and its place is only rough.", "Local fields would change ε most for light polarised perpendicular to its layers.", "The lowest plasmon is taken as the first energy at which ε₁ rises through zero with an ε₂ under 2, or under 5 if that zero is sharp. The strongest peak of energy loss can lie far higher.", "The remaining notes are on the crystal's structure and ground state.", "r²SCAN binds monovalent Cu in oxides too weakly against divalent Cu and the metal, by about 0.1 eV for each Cu atom in our test against measurement. So it makes Cu₂O unstable against CuO and Cu, though the real one is stable."], "structure": {"cell": {"a": 3.742, "c": 23.57}, "sites": [["Bi", "4e", 0, 0, 0.397], ["Cu", "4d", 0, 0.5, 0.25], ["Sc", "2a", 0, 0, 0], ["O", "8g", 0, 0.5, 0.0539], ["S", "4e", 0, 0, 0.1913]], "relaxed_in": "r²SCAN+rVV10", "starting_structure": "a calculated one from the Alexandria database"}, "values": {"unscreened_plasma_energy_of_free_electrons_eV": 1.76, "least_unscreened_plasma_energy_over_polarisations_eV": 0.49, "polarisation_of_plasmon_and_onset": "across c", "lowest_plasmon_eV": 1.0, "interband_onset_eV": null, "width_of_clear_window_above_plasmon_eV": 0.49, "reflectance_percent": {"450 nm": 22, "550 nm": 25, "633 nm": 21, "650 nm": 20}, "permittivity_at_633_nm": {"ε1": 7.3, "ε2": 0.67}, "dip_in_reflectance": {"wavelength_nm": 720, "reflectance_percent": 16}, "interband_ε2": {"0.5 eV": 11, "0.75 eV": 1.0, "1 eV": 0.33, "1.25 eV": 0.76, "1.5 eV": 2.8, "2 eV": 0.82, "3 eV": 2.0, "5 eV": 6.1}, "colour_CIELAB": {"L*": 56, "a*": -2, "b*": 4, "C*": 4}, "sunlight_absorbed_by_an_opaque_piece_percent": 74, "daylight_through_a_10_nm_film_percent": 70, "width_of_hyperbolic_range_eV": 0.54, "absorption_of_a_small_sphere_in_water_um2_per_um3": {"400 to 700 nm": 4.1, "700 to 1350 nm": 2.9}, "mean_interband_ε2_from_800_to_2500_nm": 1.8}, "ground_state": {"method": "r²SCAN+rVV10", "program": "dft", "energy_above_hull_meV_per_atom": 39, "magnetic_order": "none"}, "notes_on_the_results": {"notes": ["The free electrons' plasma energy is 1.76 eV (2.1 across c and 0.5 along c). The plasmon is given for light polarised across c, where the crystal conducts best. With the transitions between bands, the lowest plasmon lies at 1.00 eV, where that polarisation's ε₁ rises through zero and ε₂, with the free electrons' part, is 0.45. By axis, the lowest plasmons are: 1.00 eV across c and none under 8 eV (a zero at 0.12 eV is too damped) along c.", "Up to 8 eV, the mean ε₂ of the transitions between bands has local peaks of 2.9 at 1.5 eV, 3.5 at 2.3 eV and 9.0 at 6.3 eV. For light polarised across c, the ε₂ of the transitions between bands is already over 1 at 0.3 eV, the lowest energy that is looked at, so no onset is given. But it falls under 1 higher up. Counting only energies below 5 eV, it stays there longest from 0.75 eV, and that stretch ends at 1.49 eV. It stays under 1 from the plasmon up to 1.49 eV, which is a clear window of 0.49 eV.", "At 633 nm, depending on the polarisation, it reflects 22% across c and 20% along c, a contrast of 2 points.", "Between 0.5 and 5 eV, a small sphere of it in water absorbs with its most prominent peak at 0.86 eV, where its cross-section for each volume is 74 μm² per μm³ and ε is −3.6 + 0.83i for the polarisation that absorbs most. The sphere's plasmon needs ε₁ near −3.5 and a small ε₂.", "From 0.44 eV to 0.98 eV the crystal is hyperbolic: ε₁ is negative for one polarisation and positive for another, and in both larger in size than ε₂. The loss matters least at 0.84 eV, where ε is −4.3 + 0.94i across c and 8.1 + 0.83i along c. Its lower end is set by the negative ε₁, and just beyond it ε is −33 + 36i across c. Its upper end is set by the negative ε₁, and just beyond it ε is −0.29 + 0.47i across c.", "The remaining notes are on the crystal's structure and ground state.", "The ground state's Fermi level lies about 0.3 eV below a gap of about 1.2 eV, with 1 hole between them for every 11 atoms."]}, "run_times": {"this_property": ["r²SCAN+rVV10 single point with independent-particle optics (11 atoms, 400 k-points, 100-point k-mesh for the optics, 114 bands, k·p interpolation between the k-points): 46 s on 4 vCPUs (AMD EPYC)."]}}